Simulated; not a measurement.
{"material": "Pmn2₁ WTe₂(001) on Pnma Cr₃C(001)", "family": "joints between two conductors", "design": {"substrate": "Cr3C", "film": "WTe2", "fit": 1}, "method": "One abrupt interface between two stoichiometric slabs in vacuum, at 0 K, with the film strained to the substrate. Indices are on the axes of each space group's standard setting. Each crystal was relaxed beforehand in r²SCAN+rVV10 in VASP. The learned potential PET-MAD ranked its faces and endings, and with D3 chose the arrangement, and but for magnetic metals and some other magnets set the film's thinning and inner displacements and each slab's far face, which DFT holds as they are. r²SCAN+rVV10 in our DFT code (PAW, 480 eV, dipole correction) relaxed up to 6 Å on each side of the interface, and the same atoms of each slab alone, for up to three pairs of endings. The values are those of the pair with the highest work of separation less the cost of its two cuts, which is the potential's less what the bare slabs gain in DFT.", "check_against_measurements": {"summary": "The works were compared with published values for 30 pairs. The 6 pairs of solid elements, whose values rest on estimated surface energies, were 0.27 J/m² off (root mean square), but the 24 of a metal on a carbide, nitride or boride, mostly measured as liquid drops and then raised by 28% (the median by which the solid metals' calculated surface energies exceed their liquids' measured surface tensions), were 1.3 J/m² too high on average, and their differences hardly beat predicting none (1.15 against 1.26 J/m²). The work functions of 41 faces, nearly all of elements, were 0.31 eV off, and 0.11 eV too low on average. Works between other compounds, and the distance, are unchecked. About a fifth of the library was added after this comparison: most of its magnets, ordered alloys and semimetals, every crystal of over 24 atoms, and those with Pr, Nd or a noble gas.", "properties": {"work of separation": {"bar": "missed, with an error in a change of 1.18 J/m², against a bar of 0.45 and 1.44 for predicting no change", "least_change_taken_as_resolved": "1.45 J/m²"}, "contact potential": {"bar": "missed, with an error in a change of 0.41 eV, against a bar of 0.30 and 0.82 for predicting no change", "least_change_taken_as_resolved": "0.45 eV"}}}, "warnings": ["Nothing tests how far the two crystals would react in time, or whether this interface could be grown. Other faces, endings or oxygen contents can give very different values."], "caution": "Some of these results are doubtful; see the notes after them.", "substrate": {"formula": "Cr3C", "space_group": "Pnma", "lattice_lengths_A": [5.187, 6.558, 4.47], "face": "(001)", "cells_in_the_ending": 1, "outer_planes_before_relaxing": "Cr₃, Cr₃ at 0.8 Å, C at 1.2 Å, C at 1.9 Å", "on_the_relaxed_bare_face": "each element's outermost atom lies at a depth of 0.0 Å for Cr and 1.1 Å for C", "bare_work_function_eV": 4.43}, "film": {"formula": "WTe2", "space_group": "Pmn2_1", "lattice_lengths_A": [3.497, 6.279, 14.387], "face": "(001)", "cells_in_the_ending": 1, "outer_planes_before_relaxing": "Te, Te at 0.6 Å, W₂ at 2.1 Å", "on_the_relaxed_bare_face": "each element's outermost atom lies at a depth of 0.0 Å for Te and 2.0 Å for W", "note": "The lattice lengths are the unstrained crystal's, and the bare levels the strained film's.", "bare_work_function_eV": 4.58}, "fit": "3 cells of WTe₂(001) on 2 of Cr₃C(001), with [010] along [010], in 68.0 Å² and 132 atoms; the film is strained by +4.4% and −1.1% in the plane and −0.9% along its normal", "values": {"work_of_separation_J_per_m2": 1.74, "shortest_distance_across_A": 2.53, "contact_potential_eV": 0.15}, "standard_errors": {}, "definitions": {"work_of_separation_J_per_m2": "The energy to part the interface into two relaxed slabs, with the film still strained.", "shortest_distance_across_A": "The shortest distance between an atom of the substrate and one of the film.", "contact_potential_eV": "The film's work function less the substrate's, on the bare faces that join."}, "search": ["the learned potential PET-MAD, with D3's dispersion, relaxed 30 placings of 3 pairs of endings, and has a work of separation of 1.96 J/m² for this one", "Cr₃C ends, before relaxing and in one cell of its face, in Cr₃, Cr₃ at 0.8 Å, C at 1.2 Å, C at 1.9 Å", "WTe₂ ends, before relaxing and in one cell of its face, in Te, Te at 0.6 Å, W₂ at 2.1 Å"], "other_endings": ["in the same DFT with Cr₃C ending in C, Cr₃ at 0.4 Å, Cr₃ at 1.2 Å, C at 1.6 Å, which ranks 0.09 J/m² behind: contact potential −0.06 eV and work of separation 1.45 J/m², with a bare work function of 4.65 eV for Cr₃C and Te–Cr nearest across (its joined cell's furthest atom, of C, moved 0.62 Å)", "in the same DFT with Cr₃C ending in C, C at 0.6 Å, Cr₃ at 1.0 Å, Cr₃ at 1.8 Å, which ranks 0.98 J/m² behind: contact potential −0.40 eV and work of separation 0.87 J/m², with a bare work function of 4.99 eV for Cr₃C and Te–C nearest across (its joined cell's furthest atom, of C, moved 0.65 Å)"], "bonding": "shortest distance across 2.53 Å (Te–Cr, the film's atom first); contacts within 1.17 times their covalent radii and 0.7 Å of both atoms' shortest: Te–Cr 25.0 per nm² at 2.53–3.09 Å", "structure": {"cell_A": [[0.0, 6.558, 0.0], [-10.374, 0.0, 0.0], [0.0, 0.0, 40.32]], "symbols": "C C Cr Cr Cr Cr Cr Cr C C Cr Cr Cr Cr Cr Cr C C Cr Cr Cr Cr Cr Cr C C Cr Cr Cr Cr Cr Cr C C Cr Cr Cr Cr Cr Cr C C Cr Cr Cr Cr Cr Cr C C Cr Cr Cr Cr Cr Cr C C Cr Cr Cr Cr Cr Cr C C Cr Cr Cr Cr Cr Cr C C Cr Cr Cr Cr Cr Cr C C Cr Cr Cr Cr Cr Cr C C Cr Cr Cr Cr Cr Cr Te Te W W Te Te Te Te W W Te Te Te Te W W Te Te Te Te W W Te Te Te Te W W Te Te Te Te W W Te Te", "substrate_atoms": 96, "positions_from_the_learned_potential_A": [[-1.74, 4.92, 7.35], [-3.08, 1.64, 8.18], [-0.11, 4.92, 8.22], [-1.73, 0.28, 8.15], [-1.73, 3.01, 8.15], [-4.26, 0.34, 8.98], [-4.26, 2.94, 8.98], [-2.79, 4.92, 8.91], [-0.61, 1.64, 9.29], [-4.55, 4.92, 10.04], [-2.42, 1.64, 10.3], [-0.96, 6.2, 10.33], [-0.96, 3.64, 10.33], [-3.51, 6.19, 11.2], [-3.51, 3.65, 11.2], [-5.05, 1.64, 11.19], [-1.92, 4.92, 11.61], [-3.25, 1.64, 12.18], [-0.13, 4.92, 12.58], [-1.69, 0.36, 12.61], [-1.69, 2.92, 12.61], [-4.28, 0.36, 13.41], [-4.28, 2.92, 13.41], [-2.72, 4.92, 13.44], [-0.65, 1.64, 13.81], [-4.53, 4.92, 14.45], [-2.46, 1.64, 14.82], [-0.9, 6.2, 14.84], [-0.9, 3.64, 14.84], [-3.51, 6.19, 15.68], [-3.51, 3.64, 15.66], [-5.04, 1.64, 15.65], [-1.94, 4.92, 16.04], [-3.27, 1.65, 16.63], [-0.15, 4.94, 17.04], [-1.7, 0.41, 17.15], [-1.66, 2.86, 17.08], [-4.29, 0.4, 17.91], [-4.26, 2.89, 17.91], [-2.77, 4.85, 17.89], [-0.65, 1.68, 18.35], [-4.57, 4.83, 18.91], [-2.35, 1.74, 19.49], [-0.86, 6.21, 19.24], [-0.99, 3.81, 19.26], [-3.24, 6.2, 19.74], [-3.6, 3.49, 20.14], [-4.87, 1.67, 20.09], [-6.92, 4.92, 7.35], [-8.27, 1.64, 8.18], [-5.29, 4.92, 8.22], [-6.92, 0.28, 8.15], [-6.92, 3.01, 8.15], [-9.45, 0.34, 8.98], [-9.45, 2.94, 8.98], [-7.98, 4.92, 8.91], [-5.8, 1.64, 9.29], [-9.73, 4.92, 10.04], [-7.61, 1.64, 10.3], [-6.15, 6.2, 10.33], [-6.15, 3.64, 10.33], [-8.7, 6.19, 11.2], [-8.7, 3.65, 11.2], [-10.24, 1.64, 11.19], [-7.11, 4.92, 11.61], [-8.44, 1.64, 12.18], [-5.32, 4.92, 12.58], [-6.88, 0.36, 12.61], [-6.88, 2.92, 12.61], [-9.47, 0.36, 13.41], [-9.47, 2.92, 13.41], [-7.91, 4.92, 13.44], [-5.84, 1.64, 13.81], [-9.72, 4.92, 14.45], [-7.65, 1.64, 14.82], [-6.09, 6.2, 14.84], [-6.09, 3.64, 14.84], [-8.69, 6.2, 15.68], [-8.7, 3.65, 15.69], [-10.23, 1.63, 15.67], [-7.13, 4.92, 16.05], [-8.47, 1.67, 16.65], [-5.34, 4.9, 17.04], [-6.86, 0.43, 17.11], [-6.86, 2.87, 17.1], [-9.4, 0.42, 17.99], [-9.43, 2.93, 17.99], [-7.89, 4.95, 17.93], [-5.9, 1.64, 18.41], [-9.65, 4.96, 18.85], [-7.63, 1.62, 19.5], [-6.11, 6.19, 19.24], [-6.17, 3.62, 19.27], [-8.72, 6.26, 20.19], [-8.72, 3.62, 20.08], [-10.21, 1.72, 20.15], [-10.37, 1.06, 32.97], [-8.65, 4.32, 32.38], [-8.65, 1.74, 31.01], [-0.01, 5.96, 30.83], [-0.01, 3.37, 29.48], [-8.65, 0.07, 28.87], [-8.68, 4.1, 25.89], [-10.32, 0.8, 25.3], [-10.36, 3.37, 23.91], [-8.65, 5.71, 23.69], [-8.56, 1.65, 22.18], [-0.13, 4.96, 21.66], [-3.46, 1.06, 32.97], [-1.73, 4.32, 32.38], [-1.73, 1.74, 31.01], [-3.47, 5.96, 30.83], [-3.47, 3.37, 29.48], [-1.73, 0.07, 28.87], [-1.68, 3.98, 25.91], [-3.43, 0.64, 25.22], [-3.23, 3.26, 23.88], [-1.48, 5.71, 23.82], [-1.63, 1.66, 22.23], [-3.52, 5.27, 22.13], [-6.92, 1.06, 32.97], [-5.19, 4.32, 32.38], [-5.19, 1.74, 31.01], [-6.92, 5.96, 30.83], [-6.93, 3.37, 29.48], [-5.19, 0.07, 28.87], [-5.18, 3.9, 25.73], [-7.08, 0.82, 25.32], [-7.13, 3.4, 23.86], [-5.54, 5.75, 23.82], [-5.22, 1.79, 22.6], [-6.84, 4.97, 21.53]], "relaxed_positions_A": [[-1.74, 4.92, 7.35], [-3.08, 1.64, 8.18], [-0.11, 4.92, 8.22], [-1.73, 0.28, 8.15], [-1.73, 3.01, 8.15], [-4.26, 0.34, 8.98], [-4.26, 2.94, 8.98], [-2.79, 4.92, 8.91], [-0.61, 1.64, 9.29], [-4.55, 4.92, 10.04], [-2.42, 1.64, 10.3], [-0.96, 6.2, 10.33], [-0.96, 3.64, 10.33], [-3.51, 6.19, 11.2], [-3.51, 3.65, 11.2], [-5.05, 1.64, 11.19], [-1.92, 4.92, 11.61], [-3.25, 1.64, 12.18], [-0.13, 4.92, 12.58], [-1.69, 0.36, 12.61], [-1.69, 2.92, 12.61], [-4.28, 0.36, 13.41], [-4.28, 2.92, 13.41], [-2.72, 4.92, 13.44], [-0.65, 1.64, 13.81], [-4.53, 4.92, 14.45], [-2.46, 1.64, 14.82], [-0.9, 6.2, 14.84], [-0.9, 3.64, 14.84], [-3.5, 6.19, 15.66], [-3.5, 3.64, 15.63], [-5.07, 1.65, 15.66], [-1.94, 4.93, 16.05], [-3.27, 1.64, 16.63], [-0.15, 4.94, 17.05], [-1.71, 0.38, 17.15], [-1.69, 2.87, 17.1], [-4.29, 0.38, 17.87], [-4.28, 2.87, 17.89], [-2.76, 4.84, 17.9], [-0.66, 1.69, 18.33], [-4.57, 4.78, 18.91], [-2.42, 1.77, 19.45], [-0.86, 6.22, 19.26], [-0.97, 3.87, 19.29], [-3.28, 6.16, 19.74], [-3.66, 3.49, 20.21], [-4.97, 1.63, 20.06], [-6.92, 4.92, 7.35], [-8.27, 1.64, 8.18], [-5.29, 4.92, 8.22], [-6.92, 0.28, 8.15], [-6.92, 3.01, 8.15], [-9.45, 0.34, 8.98], [-9.45, 2.94, 8.98], [-7.98, 4.92, 8.91], [-5.8, 1.64, 9.29], [-9.73, 4.92, 10.04], [-7.61, 1.64, 10.3], [-6.15, 6.2, 10.33], [-6.15, 3.64, 10.33], [-8.7, 6.19, 11.2], [-8.7, 3.65, 11.2], [-10.24, 1.64, 11.19], [-7.11, 4.92, 11.61], [-8.44, 1.64, 12.18], [-5.32, 4.92, 12.58], [-6.88, 0.36, 12.61], [-6.88, 2.92, 12.61], [-9.47, 0.36, 13.41], [-9.47, 2.92, 13.41], [-7.91, 4.92, 13.44], [-5.84, 1.64, 13.81], [-9.72, 4.92, 14.45], [-7.65, 1.64, 14.82], [-6.09, 6.2, 14.84], [-6.09, 3.64, 14.84], [-8.69, 6.19, 15.66], [-8.69, 3.66, 15.67], [-10.25, 1.63, 15.69], [-7.12, 4.92, 16.06], [-8.46, 1.66, 16.67], [-5.3, 4.88, 17.04], [-6.87, 0.38, 17.06], [-6.87, 2.9, 17.07], [-9.44, 0.39, 17.93], [-9.45, 2.95, 17.94], [-7.9, 4.96, 17.93], [-5.88, 1.61, 18.3], [-9.65, 4.97, 18.88], [-7.69, 1.55, 19.3], [-6.08, 6.17, 19.24], [-6.17, 3.55, 19.26], [-8.69, 6.28, 20.21], [-8.7, 3.6, 20.04], [-10.2, 1.76, 20.12], [-10.44, 1.08, 32.97], [-8.71, 4.34, 32.37], [-8.71, 1.76, 31.01], [-0.07, 5.97, 30.83], [-0.07, 3.39, 29.48], [-8.71, 0.09, 28.87], [-8.76, 4.14, 25.86], [-10.39, 0.87, 25.3], [-10.46, 3.39, 23.91], [-8.66, 5.77, 23.67], [-8.65, 1.72, 22.23], [-0.14, 5.0, 21.71], [-3.52, 1.08, 32.97], [-1.8, 4.34, 32.37], [-1.79, 1.76, 31.01], [-3.53, 5.97, 30.83], [-3.53, 3.39, 29.48], [-1.8, 0.09, 28.87], [-1.76, 4.01, 25.93], [-3.5, 0.66, 25.23], [-3.3, 3.29, 23.89], [-1.5, 5.73, 23.87], [-1.74, 1.71, 22.17], [-3.54, 5.32, 22.19], [-6.98, 1.08, 32.97], [-5.25, 4.34, 32.37], [-5.25, 1.76, 31.01], [-6.99, 5.97, 30.83], [-6.99, 3.39, 29.48], [-5.26, 0.09, 28.87], [-5.24, 3.94, 25.75], [-7.11, 0.9, 25.3], [-7.15, 3.46, 23.85], [-5.6, 5.77, 23.83], [-5.27, 1.82, 22.56], [-6.86, 4.96, 21.54]], "largest_force_eV_per_A": 0.054}, "notes_on_the_results": {"warnings": ["WTe₂ has few states at its Fermi level, which its faces, strain or doping can therefore move, and it's calculated without spin–orbit coupling."]}, "run_times": ["structure search with the learned potential PET-MAD and D3 (132 atoms): 372 s on 16 vCPUs (AMD EPYC).", "r²SCAN+rVV10 relaxation of a slab in our DFT code, 7 runs (36 to 132 atoms): 29 to 918 s each on 16 vCPUs (AMD EPYC, Intel Xeon).", "r²SCAN+rVV10 single point of a slab in our DFT code, 3 runs (132 atoms): 428 to 542 s each on 60 vCPUs (Intel Xeon).", "r²SCAN+rVV10 single point of a slab in our DFT code, 4 runs (36 to 96 atoms): 44 to 350 s each on 16 vCPUs (AMD EPYC)."]}